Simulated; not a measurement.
{"formula": "AgScSnS3", "space_group": "Cmcm", "property": "lattice thermal conductivity", "of": {"temperature_K": 300}, "method": {"name": "harmonic phonons by finite displacements in r²SCAN", "program": "Our DFT code for the forces and phonopy 4.13 for the interpolation, with our own scripts for the force constants and sums", "known_error": "In our tests of r²SCAN, 11 of 136 crystals with a measured structure had an imaginary mode, and in 7 crystals whose lowest mode was at 20i to 73i cm⁻¹, VASP's lay within 9 cm⁻¹ of it."}, "notes": ["The values leave out spin–orbit coupling.", "The remaining notes are on the crystal's structure and ground state.", "r²SCAN puts Cu's and Ag's filled d levels too high, so such a compound's gap is typically 0.6 to 1.1 eV too narrow, and can close."], "caution": "Some of these results are doubtful; see the notes after them.", "structure": {"cell": {"a": 3.763, "b": 14.116, "c": 10.175}, "sites": [["Ag", "4c", 0, 0.3369, 0.25], ["Sc", "4a", 0, 0, 0], ["Sn", "4c", 0, 0.6721, 0.25], ["S", "4c", 0, 0.0434, 0.25], ["S", "8f", 0, 0.3758, 0.0192]], "relaxed_in": "r²SCAN", "starting_structure": "a calculated one from the Open Quantum Materials Database"}, "values": {"conductivity_W_per_m_K": null}, "ground_state": {"method": "r²SCAN", "program": "our DFT code", "energy_above_hull_meV_per_atom": 39, "magnetic_order": "none"}, "notes_on_the_results": {"notes": ["No conductivity was calculated, since the Boltzmann equation needs every phonon to be real.", "There are imaginary modes at 1 of the 6 wavevectors that were calculated. The lowest calculated mode is 31i cm⁻¹ at Γ. It has 48% of its kinetic energy on Sn, 25% on Sc and 18% on S. Sc moves furthest. So the crystal would distort at 0 K, unless zero-point motion prevents it. Heat can make such a structure stable, which harmonic phonons can't show."]}, "run_times": {"this_property": ["Our DFT code, r²SCAN single point, 15 runs (12 atoms, 96 k-points): 17 to 37 s each on 4 vCPUs (AMD EPYC), summing to 8.1 min.", "Our DFT code, r²SCAN single point, 40 runs (24 atoms, 48 k-points): 17 to 30 s each on 16 vCPUs (AMD EPYC), summing to 15 min.", "Our DFT code, r²SCAN DFPT permittivity and Born charges with their ground state (12 atoms, 81 k-points, further k-points of its own for the field's response): 43 s on 16 vCPUs (AMD EPYC).", "phonopy, phonon spectrum and thermal properties from given force constants (12 atoms): 3 s on 4 vCPUs (AMD EPYC).", "phonopy, phonon density of states from given force constants (12 atoms): 2 s on 4 vCPUs (AMD EPYC).", "Together these used 4.6 vCPU-hours."]}}